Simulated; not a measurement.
{"fragment": "H2O", "formula": "H2O", "covered_by": "tmm*, 3 in the cell, or 2.2 a nm²", "abbreviations": {"tmm": "trimethylenemethane, C4H6"}, "face": "Ru(10-15)", "about": "Part of a network of reactions for the thermal atomic layer deposition of Ru on itself. The slab was cut from the crystal at rev-vdW-DF2's lattice (a = 2.711, c = 4.276 Å), and is 7.2 Å thick, with its lowest 50% of atoms held. It has narrow (0001) terraces, between steps of both close-packed sorts. In rev-vdW-DF2's tests of this slab with Cl, CO and an adatom, a finer k-mesh than the energies' moved an energy of adsorption by up to 0.01 eV (0.6%), a wider cell (where the site was the same) by 0.01 eV (0.6%), and more held layers by 0.13 eV (7.0%), where the percentages are of those energies' mean size.", "method": "Plane-wave PAW DFT in our DFT code. rev-vdW-DF2 made the structures and vibrations, from starts that learned potentials proposed, and r²SCAN+rVV10, optB88-vdW and RPBE are single points on those structures. optB88-vdW is close kin to rev-vdW-DF2, so their agreement shows little. RPBE has no dispersion, so it binds large fragments too weakly, to the slab and to each other. A star marks what is adsorbed. Energies are electronic, with no zero-point energy unless they say so. PET-MAD ran with D3 dispersion. The slab is Ru80, with its lowest 40 atoms held, in a cell of 1.35 nm² by 22.5 Å, with a dipole correction. Its k-mesh is 2×2 shifted for structures and 3×3 for energies, which are extrapolated from a Gaussian smearing of 0.2 eV. Each energy had a search for lower electronic states. rev-vdW-DF2's also tested for a magnet, and the other methods have spin only where it found one. In a bond or a structure the slab's atoms are marked (s) and the layer's (l), and z is from the slab's highest atom under the layer alone. Atoms count as bonded within 1.22 times the sum of their covalent radii plus 0.1 Å, and hollows of different stacking aren't told apart. Wavenumbers are with the slab held still, so by the reduced mass the stretch of a bond to one of its atoms is too low, by up to about half where that atom is much the lighter. The layer is held still too, so the stretch of a heavy atom's bond to one of its light atoms can be several times too low. The layer's copies are spectators, and whatever the equation names is added to them. Every structure has that same count, which stay whole on the slab but are arranged anew, and its energy is taken against the layer alone, as its own search arranged it, which needn't be the lowest way. What is added can squeeze the spectators into the rest of a small cell, which can cost more than on a wide face at this coverage. Only a metal atom that is added, bare or in a complex, may bond to spectators, and not if one of its ligands is their like. Any other bond to one counts as another species, and so as another step. Whether such a layer would form, or last at a process's temperature, isn't tested here.", "the_layer_alone_in_rev-vdW-DF2": {"copies_by_their_bonds": {"C to 1 Ru (×4)": 2, "C to 1 Ru (×3)": 1}}, "known_errors": ["Against 9 binding energies of H, O and small molecules on Ru, Rh and Ir, derived from measurements, the mean absolute error was 0.33 eV (29% of the mean size) in rev-vdW-DF2, 0.49 (43%) in r²SCAN+rVV10, 0.33 (29%) in optB88-vdW and 0.29 (25%) in RPBE. In rev-vdW-DF2, all of them were too strong. RPBE's error is mostly that of NH₃ and two alkanes, which it binds too weakly or not at all. In rev-vdW-DF2, 7 differences between them of over 0.2 eV (0.61 on average) were 25% off, and 100% had the right sign. So rev-vdW-DF2 missed our pass mark (0.2 eV and 25%, with differences under 50% off and 85% right in sign). Trends between faces are barely tested. No measured case had a halogen, a precursor or a large ligand, or was on Mo or a compound.", "That check is of clean faces. Among spectators only two values were checked, water's binding among O on Ru and CO's barrier to burning among O on Rh (with 0.44 of a layer, against the measured 0.5), and the mean absolute error was 0.18 eV (20% of the mean size) in rev-vdW-DF2, 0.33 (37%) in r²SCAN+rVV10, 0.18 (21%) in optB88-vdW and 0.27 (30%) in RPBE. These are too few for a pass.", "A lower arrangement may exist. A fragment that is no step's reactant has seldom had such a start.", "Of 161 random states and tops on covered faces, a search twice as long from another seed found one lower by over 0.1 eV for 29 (18%), by 1.12 eV at most, and only a higher one for 25. It found one for 1 of the 2 that had none.", "In 14 random cases with no spin in the narrower cells, VASP's r²SCAN+rVV10 gave the saddles' heights over their two ends within 0.008 eV of this program's on average (1.0% of their mean size), and 0.04 eV at worst."], "search": "The learned potential PET-MAD relaxed 64 starts, and then 32 changes to the lowest. Another learned potential relaxed the lowest again. DFT relaxed 5 of the proposed structures.", "reaction": "H2O(g) → H2O*", "its_energy_eV": {"covered": {"r²SCAN+rVV10": -0.7, "optB88-vdW": -0.59, "RPBE": -0.12, "signs": "agree"}, "clean": {"rev-vdW-DF2": -0.84, "r²SCAN+rVV10": -1.0, "optB88-vdW": -0.83, "RPBE": -0.41}}, "rise_from_the_clean_face_eV": {"r²SCAN+rVV10": 0.3, "optB88-vdW": 0.24, "RPBE": 0.28, "signs": "agree"}, "in_rev-vdW-DF2": {"bonded": "O to 1 Ru", "bonded_on_the_clean_face": "O to 1 Ru", "bonds_to_the_slab_Å": {"O1–Ru(s)": [2.3]}, "own_bonds_Å": {"O1–H2": 0.98, "O1–H3": 0.99}, "bader_charge_e": 0.0, "bader_charges_e": {"O1": -1.11, "H2": 0.56, "H3": 0.56}, "work_function_eV": {"the_layer_alone": 4.16, "with_it": 4.07}, "wavenumbers_cm-1": "63 128 223 247 472 547 1535 3390 3596", "to_the_nearest_spectators_Å": ["H2–H(l) 1.85", "H2–H(l) 2.75", "O1–H(l) 4.45"], "structure_Å": "O1 0.00 0.00 1.90; H2 -0.29 -0.89 2.18; H3 -0.79 0.41 1.47; Ru(s) 1.29 -0.16 0.00; H(l) -1.30 -2.27 1.48; H(l) 1.28 -3.11 2.63; H(l) 4.05 1.59 0.99"}, "run_times": ["a search for a fragment's layers with the learned potential PET-MAD (160 atoms): 4,257 s on 16 vCPUs (AMD EPYC).", "anneals by molecular dynamics, and relaxations with a learned potential, and not DFT (110 atoms): 30 s on one shared H100.", "relaxations with a learned potential, and not DFT, 2 runs (110 to 113 atoms): 1 to 2 s each on one shared H100.", "rev-vdW-DF2 relaxation of a slab in our DFT code, 10 runs (110 to 113 atoms): 117 to 639 s each on 16 vCPUs (AMD EPYC, Intel Xeon).", "rev-vdW-DF2 single point on a slab in our DFT code, with a search for lower electronic states, 6 runs (110 to 113 atoms): 73 to 769 s each on 16 vCPUs (AMD EPYC, Intel Xeon).", "a search for a fragment's poses with the learned potential PET-MAD (83 atoms): 184 s on 16 vCPUs (AMD EPYC).", "a search for a fragment's poses among spectators with the learned potential PET-MAD (113 atoms): 386 s on 16 vCPUs (AMD EPYC).", "r²SCAN+rVV10 single point on a slab in our DFT code, with a search for lower electronic states, 3 runs (110 to 113 atoms): 245 to 341 s each on 16 vCPUs (AMD EPYC, Intel Xeon).", "optB88-vdW single point on a slab in our DFT code, with a search for lower electronic states, 3 runs (110 to 113 atoms): 73 to 120 s each on 16 vCPUs (AMD EPYC, Intel Xeon).", "RPBE single point on a slab in our DFT code, with a search for lower electronic states, 3 runs (110 to 113 atoms): 63 to 119 s each on 16 vCPUs (AMD EPYC, Intel Xeon).", "rev-vdW-DF2 force constants of an adsorbate by finite differences in our DFT code (113 atoms): 351 s on 16 vCPUs (AMD EPYC)."]}